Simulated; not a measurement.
{"formula": "Pd3CuAg", "space_group": "P-1", "property": "relaxed structure and formation energy", "method": {"name": "r²SCAN", "program": "dft", "known_error": "On alloys and other crystals with few anions or none in our tests, it missed measured formation enthalpies by 0.05 eV per atom and volumes by 1.5% on average. Its competing phases and elements may have used any of our builds. Put on one zero, their energies agreed within 0.13 meV per atom in nine of ten, but about one magnetic run in fifty ended in another state."}, "notes": ["A learned potential took the relaxation's first steps, and DFT finished it. No distortion of lower symmetry was looked for, except any that an order of spins or orbitals brings, so the crystal may be unstable against one.", "The hull is built from a list of measured and predicted phases of these elements, in the same method. Most of those were relaxed by a learned potential and then loosely by DFT, which in a few left the potential's cell as it was.", "In our tests the cohesive energies of 22 transition metals missed by 0.4 eV per atom on average, and a compound carries its elements' errors in proportion.", "The states at the Fermi level are averaged over about 0.1 eV.", "A label such as Pd1 counts that element's sites, in the structure's order.", "The formation energy is relative to fcc Pd (ferromagnetic in r²SCAN, unlike the real metal; the moments lower that metal by about 10 meV per Pd atom), fcc Cu and fcc Ag.", "Our list of phases has no other structure of this formula, so none was compared."], "values": {"formation_energy_eV_per_atom": -0.05, "energy_above_hull_meV_per_atom": 30, "cohesive_energy_eV_per_atom": 3.86, "band_gap_eV": 0.0, "states_at_fermi_level_per_eV_per_atom": 0.87, "unenhanced_sommerfeld_coefficient_mJ_per_K2_per_mol_of_atoms": 2.05, "density_g_per_cm3": 11.05, "volume_Å3_per_atom": 14.75, "magnetic_order": "none", "dimensions_of_bonding": 3, "is_polar": false, "nearest_neighbours_Å": {"Pd–Cu": 2.64, "Pd–Pd": 2.65, "Cu–Ag": 2.76}, "neighbours": {"Pd1": "2 Cu at 2.66 and 2.70 Å, 6 Pd at 2.73 to 2.89 Å and 4 Ag at 2.76 to 2.84 Å [cuboctahedron]", "Pd2": "6 Pd at 2.65 to 2.89 Å, 3 Cu (1 at 2.66, 1 at 2.71 and 1 at 2.75 Å) and 3 Ag (2 at 2.77 and 1 at 2.83 Å) [cuboctahedron]", "Pd3": "4 Cu at 2.64 to 2.79 Å, 6 Pd at 2.65 to 2.81 Å and 2 Ag at 2.77 and 2.83 Å [cuboctahedron]", "Cu": "9 Pd at 2.64 to 2.79 Å, 2 Cu at 2.73 and 2.75 Å and 1 Ag at 2.76 Å [cuboctahedron]", "Ag": "1 Cu at 2.76 Å, 9 Pd at 2.76 to 2.84 Å and 2 Ag at 2.77 and 2.79 Å [cuboctahedron]"}, "lowest_mixture_of_other_formulas": [{"formula": "PdAg", "space_group": "R-3m", "share_of_atoms": 0.4, "formation_energy_eV_per_atom": -0.076, "structure_is_from": "the Materials Project"}, {"formula": "PdCu", "space_group": "Pm-3m", "share_of_atoms": 0.4, "formation_energy_eV_per_atom": -0.124, "structure_is_from": "the Materials Project"}, {"formula": "Pd", "share_of_atoms": 0.2}], "energy_above_that_mixture_meV_per_atom": 30}, "structure": {"cell": {"a": 4.764, "b": 4.778, "c": 7.263, "alpha": 108.63, "beta": 103.04, "gamma": 99.55}, "sites": [["Pd", "2i", 0.0359, 0.097, 0.3369], ["Pd", "2i", 0.2569, 0.4961, 0.7609], ["Pd", "2i", 0.4316, 0.898, 0.1408], ["Cu", "2i", 0.1478, 0.2983, 0.0472], ["Ag", "2i", 0.346, 0.6976, 0.4472]], "relaxed_in": "r²SCAN", "before_relaxation": {"source": "a calculated one from the Alexandria database", "space_group": "P-1", "cell": {"a": 4.824, "b": 4.837, "c": 7.365, "alpha": 108.92, "beta": 102.75, "gamma": 99.57}, "sites": [["Pd", "2i", 0.0362, 0.0965, 0.3374], ["Pd", "2i", 0.2557, 0.4965, 0.7605], ["Pd", "2i", 0.4332, 0.8979, 0.1409], ["Cu", "2i", 0.1478, 0.2975, 0.047], ["Ag", "2i", 0.3463, 0.6974, 0.447]]}}, "notes_on_the_results": {"notes": ["No lower state came from starting with parallel or opposed spins."]}, "run_times": {"relaxation_and_ground_state": ["The learned potential PET-MAD, first guess at the structure, which DFT may not use (10 atoms): 10 s on 4 vCPUs (AMD EPYC).", "r²SCAN single point (10 atoms, 75 k-points, spin-polarised): 32 s on 4 vCPUs (AMD EPYC).", "r²SCAN single point, 10 runs (10 atoms): from 10 s (240 k-points, light settings) to 35 s (240 k-points, spin-polarised, light settings) on 16 vCPUs (AMD EPYC), summing to 3.7 min.", "r²SCAN relaxation (10 atoms, 300 k-points, 5 steps): 19 s on 16 vCPUs (AMD EPYC).", "r²SCAN single point with band energies (10 atoms, 320 k-points, bands at 874 k-points): 31 s on 16 vCPUs (AMD EPYC).", "Together these used 75 vCPU-minutes."]}}